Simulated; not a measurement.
{"formula": "ZnFe(CO3)2", "space_group": "P-1", "property": "infrared spectrum", "method": {"name": "r²SCAN+U (U = 2.5 eV on Fe), from the harmonic vibrations at Γ and the Born charges, with those charges from Berry phases, and with the electronic permittivity in HSE06", "program": "dft", "known_error": "In our tests of r²SCAN on 200 measured infrared and Raman lines of 41 crystals, half of the frequencies were within 1.6% and nine in ten within 7%, soft ones worst, but no intensity was compared with a measurement; none of those tests was on a magnet."}, "notes": ["In our tests HSE06's electronic permittivity was 5% below the measured one in MnO, and 7 to 25% below PBEsol+U's in four oxides.", "By symmetry, the optical modes are 12Ag, seen in Raman spectra alone; and 15Au, seen in infrared spectra alone.", "Only a few kinds of bond are examined in naming a mode's motion, so it may also stretch others.", "The lines are at their harmonic, transverse frequencies. Stability away from Γ wasn't calculated. Intensities are areas, averaged over directions and for a mole of the formula as it's written. A relative one has the largest as 100, and is null where symmetry forbids the line. Only the main shares of the kinetic energy are given.", "The remaining notes are on the crystal's structure and ground state.", "The crystal's structure is within 0.1 Å of space group R-3.", "In our tests on oxides, the gap in r²SCAN with a U missed measured ones by 0.5 eV on average, and was about as often too wide as too narrow.", "r²SCAN+U can choose the wrong magnetic order, or give one to a crystal that really has none.", "With a U, an order of the d orbitals can distort a crystal far more than it really does."], "caution": "Some of these results are doubtful; see the notes after them.", "structure": {"cell": {"a": 4.652, "b": 4.683, "c": 5.722, "alpha": 90.5, "beta": 113.71, "gamma": 119.7}, "sites": [["Zn", "1a", 0, 0, 0], ["Fe", "1g", 0, 0.5, 0.5], ["C", "2i", 0.4957, 0.7489, 0.245], ["O", "2i", 0.2233, 0.474, 0.2472], ["O", "2i", 0.2267, 0.2481, 0.7546], ["O", "2i", 0.4904, 0.0206, 0.2451]], "relaxed_in": "r²SCAN+U (U = 2.5 eV on Fe)", "starting_structure": "a calculated one, made by putting other elements into a structure from the Materials Project or the Crystallography Open Database and relaxing it with the learned potential PET-OMat"}, "values": {"infrared_active_lines": 15, "strongest_line_cm-1": 1415, "its_intensity_km_per_mol": 3158, "total_intensity_km_per_mol": 7894, "highest_polar_longitudinal_frequency_cm-1": 1584, "lines": [{"frequency_cm-1": 164, "symmetry": "Au", "relative_intensity": 5, "raman_active": false, "kinetic_energy": "O 42%, Zn 40%"}, {"frequency_cm-1": 169, "symmetry": "Ag", "relative_intensity": null, "raman_active": true, "kinetic_energy": "O 83%, C 17%", "motion": "shifts CO₃ groups"}, {"frequency_cm-1": 170, "symmetry": "Au", "relative_intensity": 2, "raman_active": false, "kinetic_energy": "Zn 59%, Fe 20%, O 19%"}, {"frequency_cm-1": 178, "symmetry": "Au", "relative_intensity": 3, "raman_active": false, "kinetic_energy": "Zn 50%, O 30%, Fe 16%"}, {"frequency_cm-1": 201, "symmetry": "Ag", "relative_intensity": null, "raman_active": true, "kinetic_energy": "O 83%, C 17%", "motion": "shifts CO₃ groups"}, {"frequency_cm-1": 202, "symmetry": "Au", "relative_intensity": 5, "raman_active": false, "kinetic_energy": "O 55%, Fe 37%"}, {"frequency_cm-1": 206, "symmetry": "Au", "relative_intensity": 5, "raman_active": false, "kinetic_energy": "O 54%, Fe 35%"}, {"frequency_cm-1": 235, "symmetry": "Au", "relative_intensity": 0, "raman_active": false, "kinetic_energy": "Fe 56%, Zn 37%"}, {"frequency_cm-1": 281, "symmetry": "Ag", "relative_intensity": null, "raman_active": true, "kinetic_energy": "O 100%", "motion": "turns CO₃ groups"}, {"frequency_cm-1": 289, "symmetry": "Ag", "relative_intensity": null, "raman_active": true, "kinetic_energy": "O 90%"}, {"frequency_cm-1": 293, "symmetry": "Au", "relative_intensity": 9, "raman_active": false, "kinetic_energy": "O 69%, Fe 20%", "motion": "stretches Fe–O and Zn–O"}, {"frequency_cm-1": 307, "symmetry": "Au", "relative_intensity": 10, "raman_active": false, "kinetic_energy": "O 68%, Fe 20%", "motion": "stretches Fe–O and Zn–O"}, {"frequency_cm-1": 308, "symmetry": "Ag", "relative_intensity": null, "raman_active": true, "kinetic_energy": "O 99%", "motion": "turns CO₃ groups"}, {"frequency_cm-1": 347, "symmetry": "Au", "relative_intensity": 5, "raman_active": false, "kinetic_energy": "O 80%", "motion": "turns CO₃ groups"}, {"frequency_cm-1": 400, "symmetry": "Ag", "relative_intensity": null, "raman_active": true, "kinetic_energy": "O 85%, C 15%", "motion": "stretches Fe–O and Zn–O"}, {"frequency_cm-1": 710, "symmetry": "Ag", "relative_intensity": null, "raman_active": true, "kinetic_energy": "O 94%", "motion": "bends CO₃ groups"}, {"frequency_cm-1": 724, "symmetry": "Ag", "relative_intensity": null, "raman_active": true, "kinetic_energy": "O 94%", "motion": "bends CO₃ groups"}, {"frequency_cm-1": 734, "symmetry": "Au", "relative_intensity": 1, "raman_active": false, "kinetic_energy": "O 92%", "motion": "bends CO₃ groups"}, {"frequency_cm-1": 737, "symmetry": "Au", "relative_intensity": 1, "raman_active": false, "kinetic_energy": "O 92%", "motion": "bends CO₃ groups"}, {"frequency_cm-1": 848, "symmetry": "Au", "relative_intensity": 5, "raman_active": false, "kinetic_energy": "C 78%, O 22%", "motion": "bends CO₃ groups"}, {"frequency_cm-1": 855, "symmetry": "Ag", "relative_intensity": null, "raman_active": true, "kinetic_energy": "C 75%, O 25%", "motion": "bends CO₃ groups"}, {"frequency_cm-1": 1095, "symmetry": "Ag", "relative_intensity": null, "raman_active": true, "kinetic_energy": "O 100%", "motion": "stretches C–O symmetrically"}, {"frequency_cm-1": 1095, "symmetry": "Au", "relative_intensity": 0, "raman_active": false, "kinetic_energy": "O 100%", "motion": "stretches C–O symmetrically"}, {"frequency_cm-1": 1380, "symmetry": "Ag", "relative_intensity": null, "raman_active": true, "kinetic_energy": "C 77%, O 23%", "motion": "stretches C–O antisymmetrically"}, {"frequency_cm-1": 1401, "symmetry": "Au", "relative_intensity": 98, "raman_active": false, "kinetic_energy": "C 74%, O 26%", "motion": "stretches C–O antisymmetrically"}, {"frequency_cm-1": 1415, "symmetry": "Au", "relative_intensity": 100, "raman_active": false, "kinetic_energy": "C 74%, O 26%", "motion": "stretches C–O antisymmetrically"}, {"frequency_cm-1": 1420, "symmetry": "Ag", "relative_intensity": null, "raman_active": true, "kinetic_energy": "C 75%, O 25%", "motion": "stretches C–O antisymmetrically"}]}, "ground_state": {"method": "r²SCAN+U", "program": "dft", "energy_above_hull_meV_per_atom": 0, "magnetic_order": "antiferromagnetic"}, "notes_on_the_results": {"notes": ["The second strongest line, at 1401 cm⁻¹, is 98% as strong as the strongest, so a small error could make them change places.", "The Born charges, as means over directions and each element's atoms, are 2.51 for Zn, 2.43 for Fe, 2.38 for C and −1.62 for O. A line's dipole needn't follow from the mean Born charges, since their principal values run from 0.37 to 3.41 for C and from −2.71 to −0.76 for O.", "The remaining notes are on the crystal's structure and ground state.", "The crystal's relaxation began in space group R-3 with 10 atoms in the primitive cell, and didn't keep that symmetry."]}, "run_times": {"this_property": ["r²SCAN+U finite-difference Γ-point phonons with their ground state (20 atoms, 54 k-points, spin-polarised): 12 min on 16 vCPUs (AMD EPYC).", "r²SCAN+U single point with Berry-phase polarisation, 31 runs (20 atoms, 60 k-points, spin-polarised): 14 to 29 s each on 16 vCPUs (AMD EPYC), summing to 12 min.", "HSE06 single point (20 atoms, 18 k-points, spin-polarised): 4.2 min on 16 vCPUs (AMD EPYC).", "HSE06 DFPT permittivity and Born charges with their ground state (20 atoms, 18 k-points, further k-points of its own for the field's response, spin-polarised): 3.9 min on 16 vCPUs (AMD EPYC).", "Together these used 8.6 vCPU-hours."]}}